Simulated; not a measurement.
{"formula": "HgBr2", "space_group": "P-3m1", "property": "Seebeck coefficient against doping and temperature", "of": {"carriers": "electrons"}, "method": {"name": "Boltzmann equation at a constant relaxation time, on HSE06's bands with spin–orbit coupling, as our own script fitted them to its levels and r²SCAN's", "program": "The DFT code and BoltzTraP2 26.3.1", "known_error": "In our only tests with gaps over 1 eV in r²SCAN, on three oxides and TiCoSb, whose gaps reach 2.2 eV, it fell short of all 14 measured coefficients, typically by a third."}, "notes": ["BoltzTraP2 interpolated the bands from 299 k-points that symmetry leaves distinct, and misses further points near the edges by about 1 meV.", "Each mass is that of one parabolic band with as many electrons and the same conductivity or Seebeck coefficient.", "The values without an axis are for grains of all orientations side by side.", "While one sign of carrier conducts, the coefficient depends on how the relaxation time changes with energy, and not on its length. The second set of values has scattering in proportion to the density of states, which in doped crystals missed measurements by more, nearly always falling short, and sometimes had the wrong sign.", "Doping only moves the Fermi level in the static crystal's bands, which is crude at 10²¹ per cm³. Phonon drag and polarons are left out, and whether the crystal can be so doped or so heated isn't calculated.", "The remaining notes are on the crystal's structure and ground state.", "The gap of a halide in r²SCAN+rVV10 is typically 25 to 35% too narrow, by our tests.", "With spin–orbit coupling a gap in r²SCAN+rVV10 is usually too narrow, so it needn't be nearer the real one than the gap without."], "caution": "Some of these results are doubtful; see the notes after them.", "values": {"net_doping_per_cm3": [1e+18, 1e+19, 1e+20, 1e+21], "seebeck_coefficient_microvolt_per_K": {"300 K": [-321, -142, -38, null], "600 K": [-411, -220, -75, null], "900 K": [-468, -274, -115, null]}, "seebeck_coefficient_with_scattering_by_density_of_states_microvolt_per_K": {"300 K": [-271, -102, -18, null], "600 K": [-359, -172, -38, null], "900 K": [-410, -218, -58, null]}, "seebeck_coefficient_by_axis_microvolt_per_K": {"a": {"300 K": [-321, -142, -38, null], "600 K": [-412, -221, -76, null], "900 K": [-469, -275, -116, null]}, "c": {"300 K": [-320, -141, -38, null], "600 K": [-411, -220, -75, null], "900 K": [-467, -273, -112, null]}}, "conductivity_over_relaxation_time_1e18_per_ohm_m_s": {"300 K": [0.1, 1.0, 8.7, null], "600 K": [0.099, 0.98, 8.5, null], "900 K": [0.093, 0.92, 8.1, null]}, "conductivity_over_relaxation_time_by_axis_1e18_per_ohm_m_s": {"a": {"300 K": [0.1, 1.0, 8.8, null], "600 K": [0.1, 0.98, 8.6, null], "900 K": [0.094, 0.93, 8.2, null]}, "c": {"300 K": [0.1, 1.0, 8.6, null], "600 K": [0.099, 0.97, 8.4, null], "900 K": [0.092, 0.91, 7.9, null]}}, "fermi_level_above_the_conduction_band_bottom_eV": {"300 K": [-0.03, 0.05, 0.27, null], "600 K": [-0.12, 0.02, 0.26, null], "900 K": [-0.23, -0.04, 0.24, null]}, "conductivity_mass_in_electron_masses": {"300 K": [0.27, 0.28, 0.32, null], "600 K": [0.28, 0.29, 0.33, null], "900 K": [0.3, 0.31, 0.35, null]}, "seebeck_mass_in_electron_masses": {"300 K": [0.26, 0.26, 0.28, null], "600 K": [0.26, 0.27, 0.28, null], "900 K": [0.27, 0.28, 0.31, null]}, "highest_power_factor_over_relaxation_time_1e10_W_per_m_K2_s": {"300 K": 2.1, "600 K": 5.6, "900 K": 17}, "doping_at_that_power_factor_per_cm3": {"300 K": 1e+19, "600 K": 3e+19, "900 K": 4e+20}, "seebeck_coefficient_at_that_power_factor_microvolt_per_K": {"300 K": -134, "600 K": -137, "900 K": -88}, "with_a_coefficient_of_at_least_100_microvolt_per_K": {"highest_power_factor_over_relaxation_time_1e10_W_per_m_K2_s": {"900 K": 11}, "doping_at_that_power_factor_per_cm3": {"900 K": 1e+20}, "seebeck_coefficient_at_that_power_factor_microvolt_per_K": {"900 K": -100}}, "gap_of_these_bands_eV": 2.48}, "structure": {"cell": {"a": 4.036, "c": 6.243}, "sites": [["Hg", "1a", 0, 0, 0], ["Br", "2d", "1/3", "2/3", 0.2551]], "relaxed_in": "r²SCAN+rVV10", "starting_structure": "a calculated one from the Materials Project"}, "ground_state": {"method": "r²SCAN+rVV10", "program": "dft", "energy_above_hull_meV_per_atom": 19, "magnetic_order": "none"}, "notes_on_the_results": {"notes": ["The bands are r²SCAN's, corrected by a fit to HSE06's own levels at 60 k-points. Near the edges the fit misses a point that is left out of it by about 2 meV, on average.", "The bands have a gap of 2.48 eV, against a gap of 1.90 eV in r²SCAN with spin–orbit coupling.", "Within 0.3 eV of their bottom, the conduction bands have minima at Γ (one valley).", "A null Seebeck coefficient at one doping is where the Fermi level would lie over 0.5 eV beyond the gap, which wasn't calculated.", "The highest power factor is sought among the dopings of 10¹⁷ to 10²¹ per cm³ that give the coefficient the carriers' own sign, and leave the Fermi level within 0.5 eV of the gap. At 900 K it is still rising at one of those limits. At 900 K its coefficient is under 100 μV/K in size, so the carriers' own conduction of heat would leave a poor thermoelectric.", "The remaining notes are on the crystal's structure and ground state.", "The crystal's relaxation began in space group P3 with 9 atoms in the primitive cell, and ended within 0.03 Å of the higher symmetry of space group P-3m1.", "The crystal lies 19 meV per atom above another structure of this formula, a measured one (COD 1536375) in space group Cmc2_1."]}, "run_times": {"this_property": ["r²SCAN single point, 2 runs (3 atoms): 6 s (144 k-points) and 6 s (450 k-points) on 4 vCPUs (AMD EPYC).", "r²SCAN single point with band energies, 4 runs (3 atoms, 144 k-points): from 5 s (bands at 38 k-points) to 7 s (bands at 103 k-points) on 4 vCPUs (AMD EPYC), summing to 23 s.", "r²SCAN+SOC single point with band energies, 4 runs (3 atoms, 144 k-points): from 7 s (bands at 14 k-points) to 13 s (bands at 12 k-points) on 4 vCPUs (Intel Xeon), summing to 44 s.", "r²SCAN+SOC single point with band energies (3 atoms, 144 k-points, bands at 193 k-points): 8 s on 16 vCPUs (Intel Xeon).", "Gaussian-process model of a hybrid's correction to the bands, 3 runs: 1 s each on 4 vCPUs (AMD EPYC), summing to 3 s.", "HSE06+SOC single point with band energies, 2 runs (3 atoms, 75 k-points, light settings): 22 s (bands at 28 k-points) and 49 s (bands at 20 k-points) on 16 vCPUs.", "BoltzTraP2, band interpolation and Boltzmann transport (3 atoms, 5 bands, 299 irreducible k-points): 4 s on 4 vCPUs (AMD EPYC).", "BoltzTraP2, band interpolation and search for valleys (3 atoms, 5 bands, 299 irreducible k-points): 3 s on 4 vCPUs (AMD EPYC).", "Together these used 27 vCPU-minutes."]}}